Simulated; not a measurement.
{"formula": "Tl3Tm2ScTe6", "space_group": "C2/m", "property": "effective masses", "method": {"name": "r²SCAN+rVV10 without spin–orbit coupling or phonons, as the bare bands' conductivity masses, averaged over each edge's carriers at 300 K", "program": "Our DFT code and BoltzTraP2 26.3.1", "known_error": "We have no test with 4f electrons in the core, and in our tests on two lead chalcogenides, of whose gaps spin–orbit coupling takes much, masses without it were about four times the measured ones or more."}, "notes": ["A carrier's mass is the harmonic mean over directions.", "The distance to the next band is the least at one k-point, among the states within 0.1 eV of the edge.", "Spin–orbit coupling on its heavy atoms can change the masses markedly.", "Real 4f levels, which are left out, can lie within the gap, and then take the place of a band edge.", "Coordinates of k are in the reciprocal axes of the conventional cell.", "The remaining notes are on the crystal's structure and ground state.", "Tm is calculated as trivalent, with its 4f electrons held in the core, so their moment and levels are left out. Its PAW file is pslibrary's, regenerated with an added f projector that was set by agreement with VASP.", "Tm's empty 4f level may really lie below the conduction band, and narrow the gap.", "Without spin–orbit coupling, a narrow gap in r²SCAN+rVV10 of a compound of Sb, Te, Hg or Tl can be too wide as well as too narrow.", "With spin–orbit coupling a gap in r²SCAN+rVV10 is usually too narrow, so it needn't be nearer the real one than the gap without.", "The ground state's values with spin–orbit coupling are our DFT code's without it, plus the changes that VASP finds in r²SCAN, since our DFT code can't add it with our PAW files that hold 4f electrons in the core."], "caution": "Some of these results are doubtful; see the notes after them.", "structure": {"cell": {"a": 7.473, "b": 12.937, "c": 8.451, "beta": 107.13}, "sites": [["Tl", "2a", 0, 0, 0], ["Tl", "4g", 0, 0.3299, 0], ["Tm", "4h", 0, 0.1662, 0.5], ["Sc", "2d", 0, 0.5, 0.5], ["Te", "4i", 0.2451, 0, 0.7115], ["Te", "8j", 0.2321, 0.3373, 0.7085]], "relaxed_in": "r²SCAN+rVV10", "starting_structure": "a calculated one from the Alexandria database"}, "values": {"electron_mass_mₑ": 0.71, "electron_masses_by_direction_mₑ": {"along a": 0.45, "along b": 0.52, "normal to the ab plane": 10}, "electron_density_of_states_mass_mₑ": 3.7, "effective_density_of_conduction_states_at_300_K_per_cm3": 1.8e+20, "conduction_bottom_at": "near k = (0.54, 0.38, −0.35)", "distance_to_the_next_conduction_band_eV": 0.11, "hole_mass_mₑ": 0.21, "hole_masses_by_direction_mₑ": {"normal to the ab plane": 0.14, "along a": 0.28, "along b": 0.28}, "hole_density_of_states_mass_mₑ": 0.22, "effective_density_of_valence_states_at_300_K_per_cm3": 2.5e+18, "valence_top_at": "zone-boundary point k = (0, 0, 0.5)", "distance_to_the_next_valence_band_eV": 0.91}, "ground_state": {"method": "r²SCAN+rVV10", "program": "our DFT code", "energy_above_hull_meV_per_atom": 2, "magnetic_order_without_4f_moments": "none"}, "notes_on_the_results": {"notes": ["Spin–orbit coupling, which is left out, may take much of so narrow a gap or invert it, which would make these masses false.", "The remaining notes are on the crystal's structure and ground state.", "The ground state's band edges weren't searched for again with spin–orbit coupling, so its gap with that may be too wide."]}, "run_times": {"this_property": ["Our DFT code, r²SCAN+rVV10 single point with band energies, 6 runs (12 atoms, 63 k-points): from 27 s (bands at 55 k-points) to 64 s (bands at 320 k-points) on 16 vCPUs (Intel Xeon), summing to 4.5 min.", "Our DFT code, r²SCAN+rVV10 single point with band energies (12 atoms, 63 k-points, bands at 1 k-point): 13 s on 4 vCPUs (Intel Xeon).", "BoltzTraP2, band interpolation and Boltzmann transport (12 atoms, 4 bands, 675 irreducible k-points): 25 s on 4 vCPUs (Intel Xeon).", "Together these used 75 vCPU-minutes."]}}